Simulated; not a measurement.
{"formula": "Li5V7O12", "space_group": "P1", "property": "relaxed structure and formation energy", "method": {"name": "r²SCAN+U (U = 1 eV on V)", "program": "dft", "known_error": "On oxides and halides with a U in our tests, it missed measured formation enthalpies by 0.03 eV per atom and volumes by 1% on average. Its competing phases and elements may have used any of our builds. Put on one zero, their energies agreed within 0.13 meV per atom in nine of ten, but about one magnetic run in fifty ended in another state."}, "notes": ["A learned potential took the relaxation's first steps, and DFT finished it. No distortion of lower symmetry was looked for, except any that an order of spins or orbitals brings, so the crystal may be unstable against one.", "The hull is built from a list of measured and predicted phases of these elements, in the same method. Most of those were relaxed by a learned potential and then loosely by DFT, which in a few left the potential's cell as it was.", "The energies of the metals with a U, and of O₂, F₂ and Cl₂, each have a shift that is fitted to measured formation enthalpies.", "A label such as Li1 counts that element's sites, in the structure's order.", "The formation energy is relative to bcc Li, V's fitted energy and O₂'s fitted energy.", "Its gap is called direct or indirect in the zone of the magnetic cell, which is twice as large as the crystal's primitive cell and folds its bands.", "In our tests on oxides, the gap in r²SCAN with a U missed measured ones by 0.5 eV on average, and was about as often too wide as too narrow.", "r²SCAN+U can choose the wrong magnetic order, or give one to a crystal that really has none.", "With a U, an order of the d orbitals can distort a crystal far more than it really does."], "caution": "Some of these results are doubtful; see the notes after them.", "values": {"formation_energy_eV_per_atom": -2.426, "energy_above_hull_meV_per_atom": 5, "band_gap_eV": 0.54, "gap_is_direct": true, "least_direct_gap_eV": 0.54, "density_g_per_cm3": 4.52, "volume_Å3_per_atom": 8.93, "magnetic_order": "antiferromagnetic", "kind_of_order_is_decided_in_this_method": true, "net_moment_μB_per_formula_unit": 0.0, "dimensions_of_bonding": 3, "is_polar": true, "nearest_neighbours_Å": {"V–O": 1.99, "Li–O": 2.01}, "neighbours": {"Li1, Li2, Li4 and Li5": "6 O at 2.01 to 2.25 Å [LiO₆ octahedron, uneven bonds, angles 86 to 95°]", "Li3": "6 O at 2.04 to 2.23 Å [LiO₆ octahedron, angles 86 to 93°]", "V1 and V2": "6 O at 2.01 to 2.11 Å [VO₆ octahedron, angles 84 to 94°]", "V3, V5 and V6": "6 O at 1.99 to 2.11 Å [VO₆ octahedron, angles 85 to 95°]", "V4 and V7": "6 O at 2.05 to 2.13 Å [VO₆ octahedron, angles 84 to 94°]", "O1, O2, O5, O6 and O9": "3 V at 1.99 to 2.11 Å and 3 Li at 2.04 to 2.14 Å", "O3, O7, O8, O11 and O12": "4 V at 2.01 to 2.12 Å and 2 Li at 2.01 to 2.25 Å", "O4": "4 V at 2.03 to 2.13 Å and 2 Li at 2.13 and 2.23 Å", "O10": "3 V (1 at 2.01, 1 at 2.05 and 1 at 2.08 Å) and 3 Li (1 at 2.04, 1 at 2.07 and 1 at 2.08 Å)"}, "shortest_distances_of_other_pairs_Å": {"V–V": 2.82, "Li–Li": 2.86, "Li–V": 2.86}, "lowest_mixture_of_other_formulas": [{"formula": "LiVO2", "space_group": "R-3m", "share_of_atoms": 0.611, "formation_energy_eV_per_atom": -2.481, "structure_is_from": "the Materials Project"}, {"formula": "Li2V5O7", "space_group": "P-1", "share_of_atoms": 0.389, "formation_energy_eV_per_atom": -2.353, "structure_is_from": "our own calculations"}], "energy_above_that_mixture_meV_per_atom": 5}, "structure": {"cell": {"a": 5.052, "b": 5.077, "c": 9.792, "alpha": 85.57, "beta": 79.57, "gamma": 60.18}, "sites": [["Li", "1a", 0, 0, 0], ["Li", "1a", 0.0837, 0.322, 0.7556], ["Li", "1a", 0.33, 0.328, 0.0002], ["Li", "1a", 0.5075, 0.9766, 0.5125], ["Li", "1a", 0.8447, 0.3101, 0.5145], ["V", "1a", 0.174, 0.6373, 0.5082], ["V", "1a", 0.2465, 0.0016, 0.2545], ["V", "1a", 0.4226, 0.6534, 0.7566], ["V", "1a", 0.5881, 0.308, 0.261], ["V", "1a", 0.675, 0.6548, 0.0033], ["V", "1a", 0.7447, 0.9953, 0.7563], ["V", "1a", 0.927, 0.6409, 0.2572], ["O", "1a", 0.0217, 0.6753, 0.8784], ["O", "1a", 0.1288, 0.9594, 0.6375], ["O", "1a", 0.2014, 0.3194, 0.3878], ["O", "1a", 0.3144, 0.6503, 0.1331], ["O", "1a", 0.3902, 0.977, 0.8759], ["O", "1a", 0.4696, 0.321, 0.6397], ["O", "1a", 0.5262, 0.6612, 0.3798], ["O", "1a", 0.6443, 0.9688, 0.1307], ["O", "1a", 0.6963, 0.345, 0.8799], ["O", "1a", 0.801, 0.6569, 0.6328], ["O", "1a", 0.8869, 0.9699, 0.382], ["O", "1a", 0.958, 0.3224, 0.1287]], "relaxed_in": "r²SCAN+U (U = 1 eV on V)", "before_relaxation": {"source": "a calculated one from the Materials Project", "space_group": "C2", "cell": {"a": 5.135, "b": 9.061, "c": 9.945, "beta": 101}, "sites": [["Li", "2a", 0, 0, 0], ["Li", "4c", 0.2429, 0.0007, 0.7571], ["Li", "4c", 0.2465, 0.1663, 0.2458], ["V", "2a", 0, 0.3321, 0], ["V", "2a", 0, 0.6625, 0], ["V", "2b", 0, 0.1682, 0.5], ["V", "2b", 0, 0.5083, 0.5], ["V", "2b", 0, 0.8456, 0.5], ["V", "4c", 0.2489, 0.8377, 0.2496], ["O", "4c", 0.1133, 0.8236, 0.8785], ["O", "4c", 0.1173, 0.0005, 0.3711], ["O", "4c", 0.1183, 0.4912, 0.8792], ["O", "4c", 0.1201, 0.6843, 0.3756], ["O", "4c", 0.1242, 0.339, 0.3763], ["O", "4c", 0.1331, 0.1773, 0.8797]]}}, "notes_on_the_results": {"notes": ["The crystal's relaxation began in space group C2 with 24 atoms in the primitive cell, and didn't keep that symmetry.", "Through their 6 O, Li1 and Li3 to Li5 each share edges with 4 Li and 8 V, and corners with 1 Li (Li–O–Li 175 to 177°) and 5 V. Through its 6 O, Li2 shares edges with 4 Li and 8 V, and corners with 4 Li (Li–O–Li 175 to 177°) and 2 V. Through its 6 O, each V shares edges with 4 to 7 Li and 5 to 8 V, and corners with 1 to 4 Li and 2 to 5 V (V–O–V 173 to 178°).", "No other structure of this formula was found to lie lower.", "Occupations of the d shells' natural orbitals, out of 1 for each spin, with U = 1 eV on V: V3, majority 0.98 × 2, 0.28, 0.21, 0.17 and minority 0.23, 0.20, 0.12, 0.09 × 2; V6, majority 0.97, 0.95, 0.28, 0.23, 0.18 and minority 0.23, 0.21, 0.12, 0.09 × 2; V2, majority 0.97, 0.92, 0.61, 0.21, 0.20 and minority 0.18, 0.17, 0.09, 0.08 × 2; V4, majority 0.96, 0.90, 0.78, 0.19 × 2 and minority 0.16 × 2, 0.09, 0.08, 0.07. Other sites are left out.", "The electrons with a U may settle in several states, and this is the lowest that a search found in this cell. The orbitals with a U have less symmetry than the starting structure, and the atoms were free to follow."]}, "run_times": {"relaxation_and_ground_state": ["The learned potential PET-OMat, first guess at the structure, which DFT may not use (24 atoms): 9 s on 4 vCPUs (Intel Xeon).", "r²SCAN+U single point (24 atoms, 45 k-points, spin-polarised): 74 s on 4 vCPUs (Intel Xeon).", "r²SCAN+U single point, 67 runs: from 12 s (24 atoms, 75 k-points, light settings) to 4.1 min (48 atoms, 96 k-points, spin-polarised) on 16 vCPUs, summing to 78 min.", "r²SCAN+U search for the lowest filling of the orbitals, 3 runs (spin-polarised, light settings): from 2.6 min (48 atoms, 6 k-points) to 30 min (24 atoms, 12 k-points) on 4 vCPUs (Intel Xeon), summing to 46 min.", "r²SCAN+U relaxation, 15 runs (spin-polarised): from 1.9 min (24 atoms, 108 k-points, 6 steps) to 14 min (24 atoms, 196 k-points, 19 steps) on 16 vCPUs, summing to 96 min.", "r²SCAN+U single point with band energies, 2 runs (48 atoms, 96 k-points, spin-polarised): 4.1 min (bands at 46 k-points) and 4.5 min (bands at 178 k-points) on 16 vCPUs.", "Together these used 52 vCPU-hours."]}}